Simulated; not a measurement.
{"series": "Wet etching by water, with 3 further water molecules: M(OH)₂ with two M′H₃ groups, one of which leaves", "what_changes": "the elements M and M′", "about": "These values are gathered from the members' own records, and the series may have further members that aren't given here. A pair of members is compared in the methods that have both. The methods disagree on it if two put it in opposite orders, each by more than any stated margin, and it's otherwise too close to tell if one is within that margin. Signs are counted likewise. A percentage is null where the mean size is within the margin. Agreement between methods doesn't show that they're right.", "quantities": [{"quantity": "the free-energy barrier at 25 °C, in kJ/mol, as the largest rise from the separate reactants, their complex or an intermediate", "methods_and_checks": ["Each cluster is a free molecule, whose name gives the bond that breaks after a dash, or as atoms 1 and 2 of its SMILES, and one step's rate isn't a film's etch rate. The functionals' values are def2-TZVPD single points by PySCF 2.15.1, in SMD water unless another continuum is named, on B3LYP-D4's structures, which a learned potential proposed, and with B3LYP-D4's vibrations. Any CCSD(T) is Psi4 1.11's DLPNO, with MP2's correction to the basis limit and ωB97M-V's solvation. The separate reactants are the cluster alone, and the etchant with its waters, each at 1 mol/L but for water, which is pure. Every method's barrier is along the path whose top is the lowest found by ωB97M-V, though it may start from a minimum beside that path, and every method's highest free energy is on that same path, which needn't be the lowest by the other methods. These calculations missed their check against measurements. ωB97M-V's barriers are 13 kJ/mol (17%) off on average for molecules in water, and order 49 of 53 clearly different pairs rightly, but its differences are about as far off as the measured ones are large. Against films' etch rates it's 27 kJ/mol (30%) off for Si, Ge and their compounds, and 44 (54%) too low for metals' oxides. It orders only 24 of 35 clear pairs of films rightly, and wrongly makes nitride faster than silica in dilute HF, and Ge slower than Si in H₂O₂."], "members": [{"member": "Si(SiH₃)(OH)₂–SiH₃", "note": "Direct.", "ωB97M-V": 86.9, "PBE0-D3(BJ)": 82.9, "r²SCAN-D4": 78.1, "LC-ωPBE-D3(BJ)": 101.0, "CCSD(T)": 100.7, "ωB97M-V in C-PCM": 93.7}, {"member": "Si(GeH₃)(OH)₂–GeH₃", "note": "Associative.", "ωB97M-V": 69.8, "PBE0-D3(BJ)": 68.8, "r²SCAN-D4": 61.1, "LC-ωPBE-D3(BJ)": 85.4, "CCSD(T)": 83.1, "ωB97M-V in C-PCM": 77.4}, {"member": "Ge(SiH₃)(OH)₂–SiH₃", "note": "Associative.", "ωB97M-V": 159.4, "PBE0-D3(BJ)": 151.4, "r²SCAN-D4": 147.4, "LC-ωPBE-D3(BJ)": 170.8, "CCSD(T)": 174.9, "ωB97M-V in C-PCM": 165.3}, {"member": "Ge(GeH₃)(OH)₂–GeH₃", "note": "Associative.", "ωB97M-V": 135.7, "PBE0-D3(BJ)": 129.7, "r²SCAN-D4": 122.1, "LC-ωPBE-D3(BJ)": 149.9, "ωB97M-V in C-PCM": 140.0}], "agreement": {"margin": 4.0, "all methods": {"on_each_member's_sign": {"agree": 4, "disagree": 0}, "on_each_pair's_order": {"agree": 6, "disagree": 0}}, "PBE0-D3(BJ) against ωB97M-V": {"on_each_member's_sign": {"agree": 4, "disagree": 0}, "on_each_pair's_order": {"agree": 6, "disagree": 0}, "mean_difference": -4.75, "mean_absolute_difference_as_percent_of_the_mean_size": 4.2, "mean_absolute_difference_in_changes_between_members_as_percent_of_their_mean_size": 7.2}, "r²SCAN-D4 against ωB97M-V": {"on_each_member's_sign": {"agree": 4, "disagree": 0}, "on_each_pair's_order": {"agree": 6, "disagree": 0}, "mean_difference": -10.8, "mean_absolute_difference_as_percent_of_the_mean_size": 9.5, "mean_absolute_difference_in_changes_between_members_as_percent_of_their_mean_size": 5.6}, "LC-ωPBE-D3(BJ) against ωB97M-V": {"on_each_member's_sign": {"agree": 4, "disagree": 0}, "on_each_pair's_order": {"agree": 6, "disagree": 0}, "mean_difference": 13.8, "mean_absolute_difference_as_percent_of_the_mean_size": 12.2, "mean_absolute_difference_in_changes_between_members_as_percent_of_their_mean_size": 4.0}, "ωB97M-V in C-PCM against ωB97M-V": {"on_each_member's_sign": {"agree": 4, "disagree": 0}, "on_each_pair's_order": {"agree": 6, "disagree": 0}, "mean_difference": 6.15, "mean_absolute_difference_as_percent_of_the_mean_size": 5.4, "mean_absolute_difference_in_changes_between_members_as_percent_of_their_mean_size": 3.4}, "CCSD(T) against ωB97M-V": {"on_each_member's_sign": {"agree": 3, "disagree": 0}, "on_each_pair's_order": {"agree": 3, "disagree": 0}, "mean_difference": 14.2, "mean_absolute_difference_as_percent_of_the_mean_size": 13.5, "mean_absolute_difference_in_changes_between_members_as_percent_of_their_mean_size": 2.5}}}, {"quantity": "the path's highest free energy above the separate reactants at 25 °C, in kJ/mol", "methods_and_checks": ["Each cluster is a free molecule, whose name gives the bond that breaks after a dash, or as atoms 1 and 2 of its SMILES, and one step's rate isn't a film's etch rate. The functionals' values are def2-TZVPD single points by PySCF 2.15.1, in SMD water unless another continuum is named, on B3LYP-D4's structures, which a learned potential proposed, and with B3LYP-D4's vibrations. Any CCSD(T) is Psi4 1.11's DLPNO, with MP2's correction to the basis limit and ωB97M-V's solvation. The separate reactants are the cluster alone, and the etchant with its waters, each at 1 mol/L but for water, which is pure. Every method's barrier is along the path whose top is the lowest found by ωB97M-V, though it may start from a minimum beside that path, and every method's highest free energy is on that same path, which needn't be the lowest by the other methods. These calculations missed their check against measurements. ωB97M-V's barriers are 13 kJ/mol (17%) off on average for molecules in water, and order 49 of 53 clearly different pairs rightly, but its differences are about as far off as the measured ones are large. Against films' etch rates it's 27 kJ/mol (30%) off for Si, Ge and their compounds, and 44 (54%) too low for metals' oxides. It orders only 24 of 35 clear pairs of films rightly, and wrongly makes nitride faster than silica in dilute HF, and Ge slower than Si in H₂O₂."], "members": [{"member": "Si(SiH₃)(OH)₂–SiH₃", "ωB97M-V": 86.9, "PBE0-D3(BJ)": 82.9, "r²SCAN-D4": 78.1, "LC-ωPBE-D3(BJ)": 101.0, "CCSD(T)": 100.7, "ωB97M-V in C-PCM": 93.7}, {"member": "Si(GeH₃)(OH)₂–GeH₃", "ωB97M-V": 69.8, "PBE0-D3(BJ)": 68.8, "r²SCAN-D4": 61.1, "LC-ωPBE-D3(BJ)": 85.4, "CCSD(T)": 83.1, "ωB97M-V in C-PCM": 77.4}, {"member": "Ge(SiH₃)(OH)₂–SiH₃", "ωB97M-V": 159.4, "PBE0-D3(BJ)": 151.4, "r²SCAN-D4": 147.4, "LC-ωPBE-D3(BJ)": 170.8, "CCSD(T)": 174.9, "ωB97M-V in C-PCM": 165.3}, {"member": "Ge(GeH₃)(OH)₂–GeH₃", "ωB97M-V": 135.7, "PBE0-D3(BJ)": 129.7, "r²SCAN-D4": 122.1, "LC-ωPBE-D3(BJ)": 149.9, "ωB97M-V in C-PCM": 140.0}], "agreement": {"margin": 4.0, "all methods": {"on_each_member's_sign": {"agree": 4, "disagree": 0}, "on_each_pair's_order": {"agree": 6, "disagree": 0}}, "PBE0-D3(BJ) against ωB97M-V": {"on_each_member's_sign": {"agree": 4, "disagree": 0}, "on_each_pair's_order": {"agree": 6, "disagree": 0}, "mean_difference": -4.75, "mean_absolute_difference_as_percent_of_the_mean_size": 4.2, "mean_absolute_difference_in_changes_between_members_as_percent_of_their_mean_size": 7.2}, "r²SCAN-D4 against ωB97M-V": {"on_each_member's_sign": {"agree": 4, "disagree": 0}, "on_each_pair's_order": {"agree": 6, "disagree": 0}, "mean_difference": -10.8, "mean_absolute_difference_as_percent_of_the_mean_size": 9.5, "mean_absolute_difference_in_changes_between_members_as_percent_of_their_mean_size": 5.6}, "LC-ωPBE-D3(BJ) against ωB97M-V": {"on_each_member's_sign": {"agree": 4, "disagree": 0}, "on_each_pair's_order": {"agree": 6, "disagree": 0}, "mean_difference": 13.8, "mean_absolute_difference_as_percent_of_the_mean_size": 12.2, "mean_absolute_difference_in_changes_between_members_as_percent_of_their_mean_size": 4.0}, "ωB97M-V in C-PCM against ωB97M-V": {"on_each_member's_sign": {"agree": 4, "disagree": 0}, "on_each_pair's_order": {"agree": 6, "disagree": 0}, "mean_difference": 6.15, "mean_absolute_difference_as_percent_of_the_mean_size": 5.4, "mean_absolute_difference_in_changes_between_members_as_percent_of_their_mean_size": 3.4}, "CCSD(T) against ωB97M-V": {"on_each_member's_sign": {"agree": 3, "disagree": 0}, "on_each_pair's_order": {"agree": 3, "disagree": 0}, "mean_difference": 14.2, "mean_absolute_difference_as_percent_of_the_mean_size": 13.5, "mean_absolute_difference_in_changes_between_members_as_percent_of_their_mean_size": 2.5}}}, {"quantity": "the free energy of the whole reaction with the neutral reagent, between separate molecules with no explicit water at 25 °C, in kJ/mol", "methods_and_checks": ["Each cluster is a free molecule, whose name gives the bond that breaks after a dash, or as atoms 1 and 2 of its SMILES, and one step's rate isn't a film's etch rate. The functionals' values are def2-TZVPD single points by PySCF 2.15.1, in SMD water unless another continuum is named, on B3LYP-D4's structures, which a learned potential proposed, and with B3LYP-D4's vibrations. Any CCSD(T) is Psi4 1.11's DLPNO, with MP2's correction to the basis limit and ωB97M-V's solvation. The separate reactants are the cluster alone, and the etchant with its waters, each at 1 mol/L but for water, which is pure.", "Against eight measured equilibria, ωB97M-V's net reactions are 28 kJ/mol (109%) too favourable for the four in which HF replaces a borate's OH, and 6 (47%) off on average for the rest."], "members": [{"member": "Si(SiH₃)(OH)₂–SiH₃", "ωB97M-V": -127.6, "PBE0-D3(BJ)": -106.6, "r²SCAN-D4": -122.2, "LC-ωPBE-D3(BJ)": -113.1, "CCSD(T)": -122.5, "ωB97M-V in C-PCM": -131.7}, {"member": "Si(GeH₃)(OH)₂–GeH₃", "ωB97M-V": -110.1, "PBE0-D3(BJ)": -94.5, "r²SCAN-D4": -108.8, "LC-ωPBE-D3(BJ)": -100.9, "CCSD(T)": -106.2, "ωB97M-V in C-PCM": -114.1}, {"member": "Ge(SiH₃)(OH)₂–SiH₃", "ωB97M-V": -41.9, "PBE0-D3(BJ)": -27.2, "r²SCAN-D4": -40.2, "LC-ωPBE-D3(BJ)": -33.3, "CCSD(T)": -37.3, "ωB97M-V in C-PCM": -43.0}, {"member": "Ge(GeH₃)(OH)₂–GeH₃", "ωB97M-V": -26.6, "PBE0-D3(BJ)": -15.2, "r²SCAN-D4": -27.3, "LC-ωPBE-D3(BJ)": -22.6, "CCSD(T)": -22.3, "ωB97M-V in C-PCM": -28.3}], "agreement": {"margin": 4.0, "all methods": {"on_each_member's_sign": {"agree": 4, "disagree": 0}, "on_each_pair's_order": {"agree": 6, "disagree": 0}}, "PBE0-D3(BJ) against ωB97M-V": {"on_each_member's_sign": {"agree": 4, "disagree": 0}, "on_each_pair's_order": {"agree": 6, "disagree": 0}, "mean_difference": 15.7, "mean_absolute_difference_as_percent_of_the_mean_size": 20.5, "mean_absolute_difference_in_changes_between_members_as_percent_of_their_mean_size": 8.0}, "r²SCAN-D4 against ωB97M-V": {"on_each_member's_sign": {"agree": 4, "disagree": 0}, "on_each_pair's_order": {"agree": 6, "disagree": 0}, "mean_difference": 1.92, "mean_absolute_difference_as_percent_of_the_mean_size": 3.0, "mean_absolute_difference_in_changes_between_members_as_percent_of_their_mean_size": 5.0}, "LC-ωPBE-D3(BJ) against ωB97M-V": {"on_each_member's_sign": {"agree": 4, "disagree": 0}, "on_each_pair's_order": {"agree": 6, "disagree": 0}, "mean_difference": 9.07, "mean_absolute_difference_as_percent_of_the_mean_size": 11.9, "mean_absolute_difference_in_changes_between_members_as_percent_of_their_mean_size": 8.6}, "CCSD(T) against ωB97M-V": {"on_each_member's_sign": {"agree": 4, "disagree": 0}, "on_each_pair's_order": {"agree": 6, "disagree": 0}, "mean_difference": 4.47, "mean_absolute_difference_as_percent_of_the_mean_size": 5.8, "mean_absolute_difference_in_changes_between_members_as_percent_of_their_mean_size": 1.1}, "ωB97M-V in C-PCM against ωB97M-V": {"on_each_member's_sign": {"agree": 4, "disagree": 0}, "on_each_pair's_order": {"agree": 6, "disagree": 0}, "mean_difference": -2.72, "mean_absolute_difference_as_percent_of_the_mean_size": 3.6, "mean_absolute_difference_in_changes_between_members_as_percent_of_their_mean_size": 3.0}}}]}